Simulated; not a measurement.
{"material": "amorphous Al₇₀Mg₂₄Y₆ oxide", "nominal_atomic_percent": {"Al": 29.41, "Mg": 10.08, "O": 57.98, "Y": 2.52}, "how_its_cells_were_made": "The learned potential PET-MAD-S 1.6 cooled 6 melts of about 100 atoms (starting temperature 3100 to 3400 K) at 68 to 74 K/ps, with its pressure corrected to DFT's, to 45% of their starting temperature, and then to 300 K in a few ps. VASP, in r²SCAN+rVV10 without spin, then relaxed each glass's atoms and volume at 0 K. Springs kept the hot anions from pairing. So fast a quench leaves more disorder than a real glass has, and the composition may really crystallise or unmix.", "cell": "Number 2 of 6. One cell's values scatter about the glass's.", "atoms_in_the_cell": {"Al": 30, "Mg": 10, "O": 58, "Y": 2}, "structure": {"method": "A learned potential's quench, last relaxed in r²SCAN+rVV10 by our DFT code.", "cubic_cell_side_angstrom": 10.297, "positions_angstrom": {"Al": [[3.25, 9.72, 8.4], [5.78, 6.26, 9.39], [7.24, 2.07, 0.95], [4.87, 3.5, 4.58], [9.99, 3.61, 8.92], [1.93, 2.15, 9.58], [3.0, 7.38, 9.73], [2.69, 4.71, 10.04], [7.53, 4.74, 3.06], [9.99, 0.48, 0.6], [4.68, 0.64, 2.99], [7.48, 1.26, 8.46], [4.74, 3.6, 1.9], [0.06, 6.25, 9.23], [7.42, 4.37, 10.03], [3.26, 6.93, 6.58], [0.81, 7.91, 1.51], [10.25, 2.98, 4.05], [9.83, 10.15, 3.4], [10.28, 0.72, 7.67], [0.88, 7.26, 4.42], [10.0, 4.92, 6.3], [0.97, 8.54, 7.13], [3.59, 9.65, 0.91], [7.41, 1.74, 3.82], [8.09, 7.16, 1.17], [8.23, 10.01, 6.08], [2.19, 5.01, 2.83], [2.49, 4.02, 5.77], [5.82, 8.69, 6.81]], "Mg": [[1.93, 1.79, 2.43], [6.08, 9.23, 9.35], [8.62, 7.21, 3.96], [4.61, 3.92, 7.59], [7.11, 9.8, 1.5], [8.75, 8.72, 8.86], [9.84, 4.46, 1.34], [7.17, 3.03, 6.46], [4.9, 1.92, 9.46], [4.85, 1.11, 6.08]], "O": [[1.63, 10.11, 7.75], [0.46, 1.34, 3.71], [8.6, 0.99, 1.52], [6.37, 1.32, 2.44], [0.37, 4.97, 7.89], [4.25, 8.77, 9.73], [6.56, 0.78, 10.03], [10.13, 7.58, 8.1], [4.8, 7.44, 5.89], [0.75, 3.66, 5.51], [5.8, 4.23, 3.13], [4.62, 9.89, 7.33], [5.94, 2.09, 7.76], [3.09, 0.31, 2.26], [6.82, 6.01, 0.5], [9.48, 0.18, 9.23], [1.48, 6.7, 2.81], [1.06, 3.77, 10.2], [3.06, 5.23, 6.93], [7.6, 8.24, 2.61], [0.08, 9.51, 1.79], [8.79, 5.87, 2.38], [7.19, 8.51, 5.62], [5.15, 9.36, 1.89], [8.34, 0.34, 4.35], [6.18, 2.16, 4.98], [9.88, 9.61, 6.57], [4.09, 5.99, 9.71], [7.55, 8.51, 0.06], [8.56, 1.42, 6.94], [0.85, 3.83, 2.76], [3.25, 4.52, 1.48], [3.66, 2.72, 5.91], [8.24, 2.74, 9.35], [9.12, 5.02, 9.78], [4.04, 2.44, 3.12], [1.89, 7.73, 5.74], [10.01, 6.18, 5.11], [7.05, 6.11, 4.25], [8.48, 3.23, 3.91], [4.99, 10.09, 4.52], [0.67, 2.23, 8.25], [1.12, 1.42, 0.67], [5.7, 3.12, 0.51], [9.82, 7.28, 0.46], [10.11, 8.54, 4.03], [8.38, 4.49, 6.61], [3.13, 4.76, 4.28], [2.69, 7.9, 8.02], [6.33, 4.8, 8.59], [5.61, 4.41, 5.96], [6.13, 7.49, 8.16], [3.29, 0.74, 9.69], [3.35, 3.28, 9.15], [2.31, 8.39, 0.75], [1.69, 6.19, 9.94], [7.93, 3.69, 1.44], [7.24, 9.79, 7.73]], "Y": [[5.73, 8.13, 3.8], [6.85, 6.0, 6.41]]}}, "density": {"method": "The volume that VASP's r²SCAN+rVV10 gave after the learned potential's quench.", "known_error": "It was 4% from the measured density (root mean square) in 45 oxide glasses and dense films.", "g_per_cm3": 3.28}, "thermal_conductivity": {"method": "Calculated by the harmonic theory of Allen and Feldman, in r²SCAN+rVV10 without spin, by our plane-wave PAW DFT code. That relaxed the cell's atoms again at its volume, to 0.003 eV/Å, and found its force constants by perturbation theory, at 500 eV and Γ. They were interpolated to 4×4×4 wavevectors, with the long-ranged forces of the Born charges. A mode's diffusivity sums its couplings to the others by the heat flux, and we gave that sum's delta function a Gaussian's standard deviation of 1.5 meV, which is four spacings of the lower half of the modes. The modes have Bose–Einstein statistics, and the structure is frozen at every temperature. Anharmonicity, the long free paths of sound waves, any electrons' heat and a film's interfaces are left out.", "known_error": "It usually reads low, and it failed its check on films. For about 55 bulk oxide glasses at room temperature, it gave a median 0.8 of the measured value, and 0.65 to 1.1 for eight in ten. About a quarter of those were measured as diffusivities, which we multiplied by our own heat capacities. For 19 oxide and nitride films the median was 0.8 too, but that range was 0.5 to 1.6, and it predicted the changes between one laboratory's films no better than assuming none. In–Zn and In–Ga–Zn oxides read 0.45 to 0.75, and no oxide of Hf or Zr could be checked. Other temperatures are nearly unchecked, and the cold values can be much lower still, as Si₃N₄'s was at 100 K.", "cautions": ["Some of these results are doubtful; see the notes after them."], "at_300_k_w_per_m_k": 1.48, "along_x_y_and_z_at_300_k_w_per_m_k": [1.44, 1.62, 1.39], "by_temperature_w_per_m_k": {"100 K": 0.55, "150 K": 0.887, "200 K": 1.15, "250 K": 1.34, "300 K": 1.48, "400 K": 1.66, "500 K": 1.76, "600 K": 1.82}, "notes_on_the_results": {"cautions": ["In this cell, halving or doubling the Gaussian changes the value at 100 K by 10%."]}}, "dielectric_response": {"method": "Perturbation theory in r²SCAN+rVV10 by our DFT code, on a shifted 2×2×2 mesh, with the ions' part from the harmonic modes at Γ. One soft mode can dominate that part in a cell.", "known_error": "These weren't themselves checked against measurements. In 356 oxide cells both constants were a median 2% above those of a method in VASP, whose static constant erred by about 25% against measured oxides. That one was 1.6 to 1.8 times too high for five of nine films with much La or Zr, and only 0.4 to 0.6 of the four highest measured constants, those of Nb₂O₅, SrTa₂O₆, LaLuO₃ and a bismuth borate.", "electronic_dielectric_constant": 2.88, "static_dielectric_constant": 9.11, "mean_born_charges_e": {"Al": 2.74, "Mg": 1.99, "O": -1.88, "Y": 3.45}}, "run_times": ["r²SCAN+rVV10 relaxation, perturbation theory with a field and Allen–Feldman sums in our DFT code (100 atoms): 368 s on 16 vCPUs (AMD EPYC)."]}